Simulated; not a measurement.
{"material": "amorphous SiO₂/largely crystalline HfO₂ with an oxide layer of 75% Lu and 25% W", "family": "dipole layers between amorphous silica and largely crystalline hafnia", "design": {"dopant": "W", "codopant": "Lu", "share": 75}, "added_cations_1e14_per_cm2": {"Lu": 5.44, "W": 1.81}, "method": "Learned potentials made this structure. NEP89 quenched the two films, and PET-MAD relaxed them, and then, with every mass set to 25 u, melted the middle of the stack at 5000 K, held it at 3200 K for 4.5 ps, cooled it to 1400 K in 9 ps and then to 100 K, and relaxed it. r²SCAN at 500 eV (PAW, Γ point, dipole correction) then relaxed it for up to 12 steps, towards 0.12 eV/Å. Atoms tagged 0 stayed where the potentials put them, and those tagged 2 moved as one body. The undoped stacks' and crystalline oxides' values were calculated beforehand in the DFT code, with the same PAW files. A threshold shift is the vacuum step of a blank, which is the same stack with a layer of HfO₂, less this stack's.", "check_against_measurements": "This method missed its check: for six elements, differences between mean shifts were 0.32 V off, where 0.25 was allowed and predicting no change gives 0.44. That supports a large change's direction, and not its size. The other quantities are unchecked. No measured shift was compared for Lu. No measured shift was compared for W.", "limits": "There is no silicon channel, gate metal or fixed charge, and the layer was put at the interface by hand. The potentials have no explicit long-range electrostatics. PET-MAD's energies favour large dipoles more than r²SCAN's do, so it probably exaggerates differences between layers. The slab's free faces can set its gap. The melt's height is fixed by an assumed volume for each oxide, which the added thickness mostly repeats.", "note": "This is one small glass. Its step scatters from glass to glass by 0.6 to 1.2 V, depending on the layer, so only the mean of many is a prediction. A state's shares are as the DFT code divides it among the atoms, and another division would give other shares.", "zero_of_the_shifts": "The blank only adds HfO₂ to HfO₂, which should shift nothing, yet its vacuum step lies 0.26 ± 0.05 V from that of the stack with no layer, for an unknown cause. So the zero of these shifts is unsure by about that much, and those from the blank were mostly more negative than the measured ones. This layer's mean shift is negative from the blank and positive from the stack with no layer, so the calculation doesn't show which way it moves a threshold.", "threshold_shift_of_all_cells_V": {"mean": -0.104, "standard_error": 0.07, "cells": 127, "mean_from_the_stack_with_no_layer": 0.164}, "r2SCAN": {"vacuum_step_hafnia_less_silica_eV": -3.128, "slab_gap_eV": 1.611, "highest_filled_state_shares": {"O": 0.93, "Si": 0.02, "Hf": 0.0, "Lu": 0.05, "W": 0.0}, "lowest_empty_state_shares": {"O": 0.37, "Si": 0.01, "Hf": 0.06, "Lu": 0.01, "W": 0.55}, "threshold_shift_V": 1.468, "largest_force_left_eV_per_angstrom": 0.108, "dopants": {"Lu": {"effective_coordination_number": 4.78, "oxygen_bond_angstrom": 2.177, "share_of_its_oxygens_on_Si": 0.63, "share_of_its_oxygens_on_Hf": 0.3}, "W": {"effective_coordination_number": 4.37, "oxygen_bond_angstrom": 1.829, "share_of_its_oxygens_on_Si": 0.3, "share_of_its_oxygens_on_Hf": 0.5}}, "Si_O_Si_bridges": 39, "oxygens_on_one_Si": 18, "O_O_bonds": 0}, "structure_from_the_learned_potentials": {"cell_angstrom": [10.5, 10.5, 29.0], "elements": "O O O O O O Si O O O O Si O Si O O O O O O Si Si O O O Si O O Si Si O O Si O O O Si Si O O O Si O Si O Si O O O O O Si Si Si O O Si Si O Si O Si O Si O O O Si O O O Si O Hf Hf O O Hf O Hf Hf O O Hf O O Hf O O O O O Hf Hf Hf O O O O O O Hf O Hf O O O Hf O Hf O Hf Hf Hf O O Hf O O O O O O Hf O O O O O O O O Hf O O O Hf Hf O O Hf Hf O O Lu O O O Lu O O Lu Lu W Lu O Lu O O O O O O W O O O", "tags": "01110010100100101010101110010100001011001011010001100111001001001101110112221122112222222111111122212222122211122111112121111222112112212122211111111111111111111111111", "positions_angstrom": [[5.513, 0.102, 5.485], [9.796, 0.899, 9.989], [8.536, 7.68, 11.72], [6.316, 7.387, 10.386], [1.048, 9.253, 6.248], [4.401, 6.578, 8.373], [4.343, 3.511, 9.691], [0.268, 1.223, 5.444], [5.67, 3.566, 16.229], [9.171, 1.807, 7.43], [7.974, 6.078, 5.316], [5.943, 4.742, 15.024], [6.774, 4.021, 6.294], [9.333, 6.546, 8.057], [5.064, 0.23, 12.661], [2.059, 8.61, 8.562], [10.342, 0.263, 12.521], [5.366, 3.629, 8.376], [9.463, 6.482, 9.641], [2.837, 3.448, 8.935], [5.121, 7.681, 9.307], [8.251, 4.642, 6.094], [1.459, 4.787, 10.587], [7.859, 5.177, 11.387], [0.447, 4.427, 14.464], [6.03, 10.327, 8.499], [4.247, 4.987, 6.331], [6.211, 0.278, 9.988], [10.263, 1.562, 8.582], [2.403, 8.626, 10.196], [8.074, 7.434, 7.503], [4.642, 2.486, 6.077], [9.298, 1.867, 5.81], [9.106, 3.44, 5.372], [9.675, 2.755, 12.045], [2.879, 0.58, 5.984], [6.243, 0.562, 11.577], [2.276, 9.264, 14.612], [4.71, 0.629, 7.958], [7.489, 8.835, 5.389], [10.299, 0.609, 15.174], [4.408, 0.924, 6.368], [1.637, 7.392, 10.951], [10.044, 10.022, 13.978], [7.22, 0.104, 7.445], [1.344, 5.968, 11.666], [5.75, 8.758, 8.262], [9.016, 5.047, 7.484], [2.831, 7.26, 6.428], [1.406, 2.104, 11.004], [2.334, 10.007, 10.962], [1.318, 0.357, 6.364], [1.547, 7.996, 7.155], [1.522, 3.368, 9.87], [2.306, 9.191, 16.285], [10.306, 5.927, 12.135], [7.268, 7.373, 6.069], [4.265, 6.544, 6.751], [7.152, 9.7, 11.951], [5.257, 3.793, 6.763], [1.049, 0.831, 7.901], [7.002, 8.091, 11.712], [5.643, 7.14, 6.109], [7.098, 10.354, 5.834], [4.34, 2.232, 10.699], [3.985, 8.115, 10.377], [0.276, 7.023, 7.437], [10.366, 1.47, 11.438], [4.546, 4.853, 10.592], [0.236, 3.083, 8.954], [8.124, 0.929, 5.172], [9.026, 6.239, 11.186], [0.539, 4.92, 18.177], [0.485, 1.981, 23.398], [0.486, 7.236, 23.396], [5.738, 3.134, 23.819], [9.011, 7.278, 19.476], [5.585, 3.568, 18.471], [9.24, 8.386, 23.82], [9.237, 9.821, 22.292], [0.515, 1.033, 19.711], [9.285, 10.128, 20.114], [2.231, 8.384, 23.822], [7.485, 7.238, 23.401], [7.485, 0.732, 21.811], [3.985, 0.732, 21.809], [2.236, 4.57, 22.299], [5.736, 8.386, 23.828], [9.236, 5.944, 23.769], [5.78, 2.138, 19.949], [2.716, 2.99, 13.492], [7.529, 4.577, 18.243], [7.508, 6.006, 19.736], [5.607, 9.002, 18.189], [7.416, 0.834, 19.678], [0.594, 7.693, 18.129], [7.489, 3.458, 22.004], [3.986, 5.983, 21.814], [0.489, 5.975, 21.816], [2.326, 7.419, 19.904], [0.487, 3.449, 22.007], [3.985, 7.234, 23.4], [5.733, 0.694, 23.766], [2.235, 9.819, 22.291], [6.978, 1.894, 11.963], [0.486, 8.699, 21.998], [2.238, 5.942, 23.77], [5.737, 4.575, 22.295], [2.187, 10.128, 20.128], [3.963, 1.028, 19.75], [3.87, 7.594, 17.886], [5.735, 9.822, 22.296], [9.24, 4.572, 22.298], [9.463, 3.655, 18.382], [5.814, 6.154, 15.752], [9.085, 2.1, 19.604], [4.157, 7.293, 15.862], [3.964, 10.175, 18.248], [2.234, 3.131, 23.827], [3.047, 5.682, 15.453], [3.986, 3.457, 22.01], [2.263, 4.898, 20.097], [7.113, 1.137, 15.024], [3.991, 6.261, 19.653], [5.724, 10.075, 20.128], [9.235, 0.691, 23.764], [3.987, 8.706, 22.011], [0.485, 0.725, 21.812], [2.199, 3.22, 16.191], [9.06, 2.823, 16.497], [7.485, 5.984, 21.816], [0.624, 2.375, 18.095], [2.213, 8.889, 18.378], [9.236, 3.134, 23.824], [5.734, 5.944, 23.769], [3.943, 2.373, 18.181], [7.486, 1.988, 23.394], [0.522, 6.317, 19.646], [7.485, 8.706, 22.01], [2.234, 0.689, 23.763], [3.985, 1.984, 23.395], [2.286, 3.611, 18.403], [2.23, 2.19, 19.975], [2.569, 0.338, 14.337], [9.404, 9.004, 18.29], [5.683, 4.856, 20.153], [0.651, 10.334, 18.064], [7.465, 4.026, 14.775], [3.158, 1.132, 12.114], [9.314, 4.83, 20.152], [5.284, 4.675, 13.592], [1.465, 1.084, 16.158], [6.502, 9.524, 14.183], [7.366, 2.518, 16.033], [7.921, 3.546, 12.581], [5.62, 8.827, 16.163], [4.536, 6.074, 12.187], [0.778, 8.899, 14.09], [7.442, 9.894, 18.169], [2.442, 5.686, 12.851], [8.589, 9.376, 14.254], [5.952, 7.295, 19.308], [3.474, 8.226, 14.213], [2.145, 4.264, 14.584], [6.072, 7.641, 12.973], [4.0, 4.899, 18.186], [6.888, 1.967, 17.735]]}, "structure_after_r2SCAN": {"cell_angstrom": [10.5, 10.5, 29.0], "elements": "O O O O O O Si O O O O Si O Si O O O O O O Si Si O O O Si O O Si Si O O Si O O O Si Si O O O Si O Si O Si O O O O O Si Si Si O O Si Si O Si O Si O Si O O O Si O O O Si O Hf Hf O O Hf O Hf Hf O O Hf O O Hf O O O O O Hf Hf Hf O O O O O O Hf O Hf O O O Hf O Hf O Hf Hf Hf O O Hf O O O O O O Hf O O O O O O O O Hf O O O Hf Hf O O Hf Hf O O Lu O O O Lu O O Lu Lu W Lu O Lu O O O O O O W O O O", "tags": "01110010100100101010101110010100001011001011010001100111001001001101110112221122112222222111111122212222122211122111112121111222112112212122211111111111111111111111111", "positions_angstrom": [[5.513, 0.102, 5.485], [9.796, 0.887, 9.983], [8.605, 7.746, 11.686], [6.339, 7.438, 10.387], [1.048, 9.253, 6.248], [4.401, 6.578, 8.373], [4.345, 3.579, 9.678], [0.268, 1.223, 5.444], [5.852, 3.634, 15.996], [9.171, 1.807, 7.43], [7.974, 6.078, 5.316], [6.006, 4.882, 14.856], [6.774, 4.021, 6.294], [9.333, 6.546, 8.057], [5.216, 0.364, 12.662], [2.059, 8.61, 8.562], [10.397, 0.182, 12.442], [5.366, 3.629, 8.376], [9.538, 6.534, 9.629], [2.837, 3.448, 8.935], [5.142, 7.676, 9.286], [8.251, 4.642, 6.094], [1.421, 4.755, 10.574], [7.868, 5.26, 11.261], [0.559, 4.549, 14.467], [6.03, 10.327, 8.499], [4.247, 4.987, 6.331], [6.143, 0.233, 9.996], [10.263, 1.562, 8.582], [2.419, 8.62, 10.171], [8.074, 7.434, 7.503], [4.642, 2.486, 6.077], [9.298, 1.867, 5.81], [9.106, 3.44, 5.372], [9.842, 2.714, 12.097], [2.879, 0.58, 5.984], [6.348, 0.631, 11.523], [2.402, 9.165, 14.361], [4.71, 0.629, 7.958], [7.489, 8.835, 5.389], [10.409, 0.604, 15.067], [4.408, 0.924, 6.368], [1.639, 7.392, 10.925], [10.142, 9.985, 13.907], [7.22, 0.104, 7.445], [1.317, 5.965, 11.597], [5.75, 8.758, 8.262], [9.016, 5.047, 7.484], [2.831, 7.26, 6.428], [1.46, 2.046, 10.931], [2.4, 9.987, 10.962], [1.318, 0.357, 6.364], [1.547, 7.996, 7.155], [1.523, 3.346, 9.844], [2.671, 8.876, 15.982], [10.298, 5.929, 12.123], [7.268, 7.373, 6.069], [4.265, 6.544, 6.751], [7.286, 9.784, 11.886], [5.257, 3.793, 6.763], [1.049, 0.831, 7.901], [7.077, 8.172, 11.666], [5.643, 7.14, 6.109], [7.098, 10.354, 5.834], [4.397, 2.311, 10.688], [3.995, 8.08, 10.372], [0.276, 7.023, 7.437], [10.439, 1.422, 11.403], [4.502, 4.937, 10.569], [0.215, 3.083, 8.962], [8.124, 0.929, 5.172], [9.054, 6.304, 11.142], [0.782, 5.03, 17.856], [0.749, 2.12, 23.045], [0.75, 7.375, 23.043], [6.002, 3.273, 23.467], [9.232, 7.399, 19.012], [5.838, 3.662, 18.18], [9.503, 8.525, 23.468], [9.5, 9.96, 21.94], [0.767, 1.124, 19.339], [9.578, 10.226, 19.71], [2.494, 8.522, 23.47], [7.749, 7.376, 23.048], [7.749, 0.871, 21.459], [4.249, 0.871, 21.457], [2.5, 4.709, 21.947], [6.0, 8.524, 23.476], [9.5, 6.082, 23.417], [6.055, 2.227, 19.63], [2.63, 2.943, 13.419], [7.772, 4.68, 17.911], [7.766, 6.131, 19.376], [5.847, 9.081, 17.899], [7.684, 0.934, 19.308], [0.855, 7.808, 17.81], [7.753, 3.597, 21.652], [4.25, 6.122, 21.462], [0.753, 6.114, 21.464], [2.558, 7.52, 19.611], [0.751, 3.588, 21.654], [4.249, 7.373, 23.048], [5.997, 0.833, 23.414], [2.498, 9.958, 21.938], [7.114, 1.975, 11.726], [0.749, 8.838, 21.645], [2.502, 6.08, 23.418], [6.001, 4.713, 21.942], [2.444, 10.234, 19.805], [4.214, 1.126, 19.394], [4.158, 7.669, 17.668], [5.999, 9.961, 21.944], [9.503, 4.711, 21.946], [9.706, 3.776, 18.047], [5.971, 6.252, 15.658], [9.325, 2.217, 19.27], [4.26, 7.39, 15.581], [4.202, 10.266, 17.906], [2.498, 3.27, 23.475], [3.104, 5.805, 15.363], [4.25, 3.596, 21.657], [2.503, 5.02, 19.779], [7.399, 1.315, 14.683], [4.245, 6.356, 19.33], [5.974, 10.186, 19.788], [9.498, 0.83, 23.412], [4.25, 8.844, 21.659], [0.749, 0.864, 21.46], [2.463, 3.36, 16.007], [9.292, 3.052, 16.114], [7.748, 6.123, 21.464], [0.827, 2.483, 17.769], [2.497, 8.949, 18.088], [9.5, 3.272, 23.472], [5.998, 6.082, 23.416], [4.21, 2.467, 17.881], [7.75, 2.127, 23.041], [0.757, 6.432, 19.295], [7.749, 8.844, 21.657], [2.498, 0.828, 23.41], [4.248, 2.123, 23.043], [2.541, 3.717, 18.076], [2.466, 2.283, 19.629], [2.673, 0.256, 14.185], [9.682, 9.135, 17.792], [5.95, 4.968, 19.832], [1.013, 10.446, 17.663], [7.517, 4.211, 14.468], [3.246, 1.166, 12.034], [9.569, 4.965, 19.816], [5.096, 4.863, 13.568], [1.639, 1.306, 15.809], [6.656, 9.662, 14.09], [7.595, 2.687, 15.719], [8.072, 3.593, 12.385], [5.748, 8.932, 15.903], [4.525, 6.308, 12.071], [0.854, 8.844, 14.009], [7.681, 9.979, 17.821], [2.432, 5.689, 12.776], [8.718, 9.331, 14.275], [6.215, 7.408, 19.046], [3.558, 8.145, 13.797], [2.254, 4.419, 14.37], [6.17, 7.748, 12.942], [4.251, 4.979, 17.9], [7.177, 2.065, 17.411]]}, "run_times": ["melt and quench of 2 cells with the learned potential PET-MAD, 64 runs (167 atoms): 3,317 to 6,830 s each on 4 vCPUs (AMD EPYC).", "r²SCAN relaxation, 128 runs (167 atoms): 148 to 882 s each on 16 vCPUs (AMD EPYC, Intel Xeon).", "HSE06 single point, 4 runs (167 atoms): 535 to 853 s each on 16 vCPUs (AMD EPYC, Intel Xeon)."]}